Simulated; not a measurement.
{"material": "AlN with In on 8.33% of the cation sites, with the dopants in quasi-random arrangement 3, stress-free", "wanted": "its permittivity, stiffness and piezoelectric constants", "series": ["AlN with 4 In on cation sites, in a cell of 48 formula units, stress-free: the dopants' arrangement changes", "AlN with 4 X on cation sites, in a cell of 48 formula units, with the dopants in quasi-random arrangement 3, stress-free: the element X changes", "AlN with n In on cation sites, in a cell of 48 formula units, with the dopants in quasi-random arrangement 3, stress-free: the number n changes"], "method": "Plane-wave PAW DFT in our DFT code, at 0 K, in a neutral periodic cell of 48 formula units, Al44In4N48, with a smooth cutoff centred at 570 eV (510 in HSE06). Structures were searched with the learned potential PET-MAD, and relaxed on the forces of r²SCAN+rVV10. The cations are in one fixed quasi-random arrangement. The cell's a and c are relaxed, and it keeps its hexagonal shape. Values in r²SCAN, PBEsol, LDA and HSE06 are each relaxed again in that functional, on its own lattice. Gaps are between the last filled and the first empty level on four k-points that include Γ, after a search for lower electronic states. Optical permittivities and Born charges are by perturbation theory, on k-points that our DFT code refines. The ions' harmonic response, the stiffness and the Berry phases are by finite differences on the k-point (¼, ¼, ¼), and in HSE06 on those four points.", "definitions": "Permittivities are relative and at fixed strain, stiffnesses are at fixed field, and piezoelectric constants are the proper ones. All are those of one domain, with no part from moving walls, hopping defects or a change of phase. Axis 3 is c, from a cation to the anion that it bonds along c, and the tensors are averaged about it. d33f = e33/C33 and e31f = e31 − e33·C13/C33 are a clamped film's, kt² = e33²/(e33² + ε₀·ε33·C33), and the sound speed is the longitudinal one at open circuit. The effective polar frequency is that at which one vibration with all the Born charges' strength would give the ions' part of the permittivity. The shifts are means along axis 3, for a field or a strain along it, and linearity is tested only there. Coordinations are Hoppe's effective ones.", "known_errors": ["Mean errors of r²SCAN+rVV10 against measurements at room temperature, with marks that were set beforehand: undoped wurtzites' stiffness, 5% on 15 values (mark 10%); undoped wurtzites' piezoelectric constants, 17% on 6 values (mark 20%); undoped wurtzites' static permittivity, 8% on 5 values (mark 15%); AlScN's stiffness, 5% on 14 values (mark 10%) and 8% on 6 changes with doping (mark 50%); AlScN's piezoelectric constants e, 10% on 11 values (mark 20%) and 22% on 2 changes with doping (mark 50%); AlScN's piezoelectric constants d, 13% on 7 values (mark 30%); d33 in wurtzite alloys other than AlScN, 57% on 4 values (mark 30%), which misses; their gain in d33, 37% on 6 changes with doping (mark 50%); AlN alloys' coupling, 36% on 7 values (mark 30%) and 65% on 2 changes with doping (mark 50%), which misses; AlN alloys' sound speed, 6% on 5 values (mark 7%) and 20% on 3 changes with doping (mark 50%); AlN alloys' static permittivity, 19% on 8 values (mark 20%); wurtzites' optical permittivity, 12% on 11 values (mark 10%) and 37% on 5 changes with doping (mark 50%), which misses.", "For AlN and its alloys alone, the sizes were off by these amounts: static permittivity −35 to +15% (9 values); constants e −13 to +24% (14 values); constants d −22 to +28% (9 values); coupling −4 to +94% (7 values); stiffness −16 to +14% (19 values); optical permittivity −6 to −3% (3 values).", "Most alloys' measured values are films' or resonators', and laboratories differ by up to about half, so that error may not all be the method's. Strained films, GaN's piezoelectric constants and hosts other than AlN, GaN and ZnO weren't checked against measurements.", "Against denser k-meshes, in three alloys, the semilocal permittivities, stiffnesses and e33 moved by 0.2% at most, and the shears' e by under 2%.", "In 8 polar cells VASP, along our DFT code's patterns of shifts, differed on average by 12.6% in the ions' part of ε33, 1.2% in e33 and 0.3% in C33.", "In 12 nitride alloys, the standard deviation between two or three quasi-random arrangements was 0 to 8% in e33, 1 to 12% in d33f and 0 to 5% in ε33."], "phases": {"wurtzite": {"static_permittivity_33": {"r²SCAN+rVV10": 9.45, "r²SCAN": 9.48, "PBEsol": 10.11, "LDA": 9.82, "HSE06": 9.41}, "static_permittivity_11": {"r²SCAN+rVV10": 8.07, "r²SCAN": 8.1, "PBEsol": 8.6, "LDA": 8.38, "HSE06": 8.02}, "optical_permittivity_33": {"r²SCAN+rVV10": 4.58, "r²SCAN": 4.56, "PBEsol": 5.0, "LDA": 4.88, "HSE06": 4.48}, "optical_permittivity_11": {"r²SCAN+rVV10": 4.38, "r²SCAN": 4.37, "PBEsol": 4.76, "LDA": 4.66, "HSE06": 4.3}, "e33_C_per_m2": {"r²SCAN+rVV10": 1.44, "r²SCAN": 1.39, "PBEsol": 1.49, "LDA": 1.55, "HSE06": 1.45}, "e31_C_per_m2": {"r²SCAN+rVV10": -0.6, "r²SCAN": -0.57, "PBEsol": -0.63, "LDA": -0.65, "HSE06": -0.6}, "e15_C_per_m2": {"r²SCAN+rVV10": -0.34, "r²SCAN": -0.32, "PBEsol": -0.36, "LDA": -0.38, "HSE06": -0.34}, "d33_pm_per_V": {"r²SCAN+rVV10": 5.1, "r²SCAN": 4.9, "PBEsol": 5.9, "LDA": 5.8, "HSE06": 5.2}, "d31_pm_per_V": {"r²SCAN+rVV10": -2.2, "r²SCAN": -2.1, "PBEsol": -2.5, "LDA": -2.5, "HSE06": -2.2}, "d15_pm_per_V": {"r²SCAN+rVV10": -3.0, "r²SCAN": -2.8, "PBEsol": -3.5, "LDA": -3.6, "HSE06": -3.0}, "d33f_pm_per_V": {"r²SCAN+rVV10": 3.86, "r²SCAN": 3.75, "PBEsol": 4.32, "LDA": 4.28, "HSE06": 3.91}, "e31f_C_per_m2": {"r²SCAN+rVV10": -1.01, "r²SCAN": -0.97, "PBEsol": -1.08, "LDA": -1.13, "HSE06": -1.02}, "thickness_coupling_kt2_percent": {"r²SCAN+rVV10": 6.2, "r²SCAN": 5.8, "PBEsol": 6.7, "LDA": 7.1, "HSE06": 6.4}, "C33_GPa": {"r²SCAN+rVV10": 372, "r²SCAN": 371, "PBEsol": 345, "LDA": 362, "HSE06": 370}, "C11_GPa": {"r²SCAN+rVV10": 385, "r²SCAN": 384, "PBEsol": 358, "LDA": 375, "HSE06": 385}, "C12_GPa": {"r²SCAN+rVV10": 138, "r²SCAN": 135, "PBEsol": 133, "LDA": 140, "HSE06": 138}, "C13_GPa": {"r²SCAN+rVV10": 107, "r²SCAN": 105, "PBEsol": 105, "LDA": 111, "HSE06": 108}, "C44_GPa": {"r²SCAN+rVV10": 113, "r²SCAN": 113, "PBEsol": 103, "LDA": 107, "HSE06": 113}, "sound_speed_along_c_km_per_s": {"r²SCAN+rVV10": 10.31, "r²SCAN": 10.29, "PBEsol": 9.99, "LDA": 10.13, "HSE06": 10.29}, "gap_eV": {"r²SCAN+rVV10": 4.01, "r²SCAN": 4.02, "PBEsol": 3.36, "LDA": 3.6, "HSE06": 4.8}, "lattice_constants_A": {"r²SCAN+rVV10": [3.138, 5.038], "r²SCAN": [3.142, 5.045], "PBEsol": [3.146, 5.049], "LDA": [3.121, 5.01], "HSE06": [3.139, 5.034]}, "what_explains_them_in_r²SCAN+rVV10": {"c_over_a": 1.606, "mean_u": 0.381, "least_and_most_buckling_of_a_column_A": [0.5, 0.65], "volume_per_cation_site_A3": 21.48, "density_g_per_cm3": 3.734, "by_element": {"Al": {"coordination": 4.0, "bond_A": 1.895, "bader_charge_e": 2.5, "born_charge_11_33_e": [2.55, 2.69], "shift_against_N_pm_per_MV_per_cm": 0.21, "shift_against_N_pm_per_percent_of_strain": 0.88}, "In": {"coordination": 4.0, "bond_A": 2.102, "bader_charge_e": 1.55, "born_charge_11_33_e": [2.61, 2.81], "shift_against_N_pm_per_MV_per_cm": 0.27, "shift_against_N_pm_per_percent_of_strain": 1.67}, "N": {"coordination": 3.9, "bond_A": 1.903, "bader_charge_e": -2.42, "born_charge_11_33_e": [-2.55, -2.7]}}, "largest_shear_stress_that_the_held_shape_leaves_GPa": 0.2, "effective_polar_frequency_11_33_per_cm": [654, 603], "ions'_part_of_the_permittivity_33": {"linear": 4.87, "between fields of ±1 MV/cm": 4.87}, "with_the_ions_clamped": {"e33_C_per_m2": -0.48, "C33_GPa": 462}, "ions'_part_of_e33_C_per_m2": {"linear": 1.91, "between strains of ±0.5%": 1.92}}}}, "changes": {"from": "AlN with In on 8.33% of the cation sites, stress-free", "the wurtzite phase's static permittivity along c": {"r²SCAN+rVV10": -0.01, "r²SCAN": -0.02, "PBEsol": -0.01, "LDA": -0.01, "HSE06": -0.01, "methods_agree_on_the_sign": "too close to tell"}, "the wurtzite phase's e33, in C/m²": {"r²SCAN+rVV10": 0.0, "r²SCAN": 0.0, "PBEsol": 0.0, "LDA": 0.0, "HSE06": 0.0, "methods_agree_on_the_sign": "too close to tell"}, "the wurtzite phase's d33 with its plane clamped, in pm/V": {"r²SCAN+rVV10": -0.01, "r²SCAN": 0.0, "PBEsol": 0.0, "LDA": 0.01, "HSE06": -0.01, "methods_agree_on_the_sign": "too close to tell"}, "the wurtzite phase's thickness coupling kt², in %": {"r²SCAN+rVV10": 0.0, "r²SCAN": -0.1, "PBEsol": 0.0, "LDA": 0.0, "HSE06": 0.0, "methods_agree_on_the_sign": "too close to tell"}, "the wurtzite phase's C33, in GPa": {"r²SCAN+rVV10": 0, "r²SCAN": 0, "PBEsol": 0, "LDA": 0, "HSE06": 0, "methods_agree_on_the_sign": "too close to tell"}}, "r²SCAN+rVV10_structure_of_the_wurtzite_phase": {"cell_A": [[9.414, 0.0, 0.0], [0.0, 10.87, 0.0], [0.0, 0.0, 10.076]], "fractional_positions": {"Al": "0.9986 0.0017 0.9961; 0.1647 0.2500 0.9996; 0.9948 0.1697 0.2489; 0.1639 0.4120 0.2491; 0.9955 0.0012 0.5051; 0.1647 0.2537 0.4988; 0.9994 0.1681 0.7493; 0.1651 0.4157 0.7496; 0.0003 0.4988 0.9995; 0.1638 0.7465 0.9919; 0.9951 0.6618 0.2500; 0.9985 0.4991 0.4993; 0.1615 0.7454 0.5102; 0.9975 0.6641 0.7503; 0.1641 0.9171 0.7560; 0.3340 0.0014 0.9964; 0.5010 0.2553 0.9995; 0.3369 0.1732 0.2444; 0.5030 0.4143 0.2492; 0.5008 0.2555 0.4996; 0.3332 0.1704 0.7547; 0.5009 0.4169 0.7497; 0.3321 0.4957 0.9960; 0.5007 0.7467 0.9963; 0.5073 0.9176 0.2517; 0.3327 0.4977 0.5047; 0.5046 0.7463 0.5057; 0.3339 0.6649 0.7505; 0.5000 0.9148 0.7518; 0.8341 0.2549 0.9990; 0.6682 0.1698 0.2548; 0.8314 0.4174 0.2493; 0.6699 0.9997 0.5002; 0.8338 0.2512 0.5000; 0.6666 0.1699 0.7453; 0.8334 0.4169 0.7494; 0.6671 0.5008 0.9987; 0.8366 0.7463 0.9997; 0.6703 0.6674 0.2495; 0.8324 0.9163 0.2551; 0.6679 0.5002 0.4996; 0.8338 0.7486 0.4994; 0.6684 0.6656 0.7502; 0.8350 0.9141 0.7462", "In": "0.1628 0.9186 0.2446; 0.3347 0.0033 0.5028; 0.3359 0.6619 0.2512; 0.6691 0.0014 0.0007", "N": "0.9790 0.0104 0.1821; 0.1631 0.2469 0.1886; 0.9997 0.1666 0.4399; 0.1653 0.4189 0.4395; 0.9996 0.0018 0.6930; 0.1666 0.2498 0.6891; 0.9984 0.1684 0.9382; 0.1645 0.4149 0.9385; 0.9984 0.4966 0.1899; 0.1502 0.7383 0.1758; 0.9990 0.6640 0.4404; 0.1496 0.9072 0.4539; 0.9997 0.4989 0.6887; 0.1648 0.7494 0.6989; 0.9985 0.6619 0.9373; 0.1656 0.9174 0.9456; 0.3518 0.0086 0.1862; 0.5060 0.2510 0.1885; 0.3335 0.1855 0.4318; 0.5010 0.4204 0.4397; 0.3326 0.0019 0.7121; 0.4982 0.2511 0.6885; 0.3342 0.1705 0.9433; 0.5009 0.4192 0.9380; 0.3333 0.4790 0.1831; 0.5165 0.7576 0.1829; 0.3326 0.6665 0.4623; 0.5150 0.9065 0.4385; 0.3327 0.4976 0.6932; 0.5017 0.7487 0.6934; 0.3333 0.6629 0.9409; 0.4870 0.9080 0.9358; 0.6701 0.0037 0.2101; 0.8307 0.2535 0.1897; 0.6661 0.1685 0.4445; 0.8327 0.4163 0.4393; 0.6664 0.0002 0.6920; 0.8344 0.2514 0.6882; 0.6672 0.1843 0.9319; 0.8341 0.4192 0.9391; 0.6663 0.5017 0.1894; 0.8343 0.7507 0.1909; 0.6682 0.6649 0.4396; 0.8347 0.9157 0.4442; 0.6670 0.4996 0.6895; 0.8334 0.7479 0.6877; 0.6688 0.6661 0.9390; 0.8488 0.9062 0.9317"}}, "run_times": ["one phase's search with PET-MAD, and its r²SCAN+rVV10 relaxations in our DFT code, 2 runs (96 atoms): 141 to 174 s each on 8 vCPUs (AMD EPYC).", "r²SCAN+rVV10 relaxations and responses to fields and strains, for 1 phase, in our DFT code (96 atoms): 45 s on one H200.", "the phases relaxed again in r²SCAN, in our DFT code, with steps from PET-MAD (96 atoms): 74 s on 8 vCPUs (AMD EPYC).", "r²SCAN relaxations and responses to fields and strains, for 1 phase, in our DFT code (96 atoms): 29 s on one H200.", "the phases relaxed again in PBEsol, in our DFT code, with steps from PET-MAD (96 atoms): 103 s on 8 vCPUs (AMD EPYC).", "PBEsol relaxations and responses to fields and strains, for 1 phase, in our DFT code (96 atoms): 29 s on one H200.", "the phases relaxed again in LDA, in our DFT code, with steps from PET-MAD (96 atoms): 45 s on 8 vCPUs (AMD EPYC).", "LDA relaxations and responses to fields and strains, for 1 phase, in our DFT code (96 atoms): 23 s on one H200.", "HSE06 relaxations and responses to fields and strains, for 1 phase, in our DFT code (96 atoms): 92 s on one H200."]}